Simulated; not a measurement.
{"subject": "Diffusion of one O adatom on Al(111)", "series": ["Adatoms on Al(111), in which the adatom changes", "O adatoms on metals' close-packed faces, in which the substrate's metal changes"], "substrate": "The cell has Al₆₄ and one adatom, in 11.28 × 11.28 Å at 60°, and is 22.4 Å high. It was cut from the fcc crystal (a = 3.990 Å in r²SCAN+rVV10), with close-packed rows along x, and its lowest 32 atoms are held. The clean slab was relaxed in each semilocal method, also from one random shake, which found nothing lower by over 0.02 eV. No other reconstruction was tried, whatever the real face does.", "method": {"r²SCAN+rVV10": "Plane-wave PAW in our DFT code, with a cutoff of 570 eV (the middle of a smooth one), 3 × 3 k-points centred on Γ, Gaussian smearing of 0.15 eV extrapolated to zero, and a dipole correction. Sites and saddles were run without spin, unless a test of each found a lower magnetic state. Each site and saddle is converged to 0.03 eV/Å on DFT's own forces, and each saddle's DFT curvature along its path is negative or nearly zero, unless a doubt says otherwise. Forces had an SCF tolerance of 1e-6 eV an atom, which is looser than the default. Each energy had the default, and the program's search for lower electronic states.", "PBEsol": "Converged in the same way at its own lattice constant (+0.6%), with a cutoff of 510 eV. Its points began at r²SCAN+rVV10's, and it had no search of its own for other sites or paths.", "RPBE": "Converged in the same way at its own lattice constant (+1.9%), with a cutoff of 510 eV. Its points began at r²SCAN+rVV10's, and it had no search of its own for other sites or paths.", "search": "The learned potential PET-MAD-S v1.6.0, corrected to this case's 13 r²SCAN+rVV10 points, proposed the structures. From 6 unlike places it found 2 sites and traced 2 paths between sites. Exchange with the surface's atoms isn't covered. Every energy here is DFT's, but which sites a saddle joins, and the stability of each point in other directions, rest on that corrected potential.", "left_out": "The energies have no zero-point or thermal part, and no spin–orbit coupling. The cell is neutral, and the surface has no defects but those named."}, "known_errors": ["Against 87 measured barriers on flat faces, mostly of metals, r²SCAN+rVV10's median error is 26% (0.08 eV), more often too high than too low, which misses our mark of 20%. Between cases that share an adatom or a substrate and differ by over 0.1 eV, it has the right order in 169 of 186 pairs, with a mean error of 47% of the mean difference. The measurements have errors too, and those of different laboratories sometimes differ severalfold. On the 67 that all three have, the median errors are 25% in r²SCAN+rVV10, 26% in PBEsol and 19% in RPBE.", "Against 26 measured adsorption energies of metal atoms, nearly all on metals, r²SCAN+rVV10's median error is 26% (0.53 eV; always guessing the measured median gives 15%), and it binds too strongly in 21. That misses our mark of 10%.", "A harder search from other starts, begun on another potential, was made for 24 random cases of this sort. It changed none of 31 barriers by over 0.03 eV, and 2 more had a value in only one of the searches. Rearranged structures are only met by chance, and it met one over 0.1 eV below the usual search's lowest in 1 of those cases. In one its lowest site was 1.6 eV (20%) higher.", "In 15 random cases on flat metals, two more layers with a finer k-mesh and more vacuum changed barriers by a mean of 0.01 eV (2% of their mean size) and at most 0.03 eV, and adsorption energies by a mean of 0.04 eV (1% or less of their mean size) and at most 0.14 eV. In 1 case the larger cell gave no barrier. In one more the two cells' lowest sites were unlike structures, 2.8 eV apart.", "In 11 random cases on flat metals, a wider cell changed barriers by a mean of 0.01 eV (3% of their mean size) and at most 0.07 eV, and adsorption energies by a mean of 0.04 eV (1% of their mean size) and at most 0.11 eV. In one more the two cells' lowest sites were unlike structures, 1.1 eV apart."], "meanings": "An adsorption energy is from the clean slab and the free atom, and is negative where the atom binds. A barrier for hopping is the highest saddle on the lowest route that was found from the adatom's lowest site to a copy of it, less that site's energy. A structure counts as rearranged, and not as a site, if an atom of the slab has left its place, or if the adatom lies over 2 Å below where it would touch the slab from above (by covalent radii).", "energies_eV": {"barrier for hopping, in the easiest direction": {"r²SCAN+rVV10": 0.89, "PBEsol": 0.796, "RPBE": 0.727}, "adsorption energy": {"r²SCAN+rVV10": -7.483, "PBEsol": -7.831, "RPBE": -6.929}}, "agreement_between_methods": ["The barrier for hopping spans 0.163 eV among these 3 methods, or 20% of their mean size.", "The adsorption energy spans 0.902 eV among these 3 methods, or 12% of their mean size.", "They agree on the sign of each energy that more than one of them gives."], "second_code": "r²SCAN+rVV10 single points in VASP, on our DFT code's structures in that functional, at 600 eV and with its own PAW datasets, put the barrier for hopping in the easiest direction at 0.897 eV. That is +0.007 eV (+1%) from our DFT code's, and VASP's largest force on a free atom is 0.03 eV/Å.", "rates_per_second": {"about": "At 25, 100, 250 and 400 °C, for crossing one copy of that saddle from the site that its barrier counts from, by transition-state theory with no tunnelling or recrossing. Every method takes r²SCAN+rVV10's prefactors, which treat the adatom alone, on a held slab, as a quantum harmonic oscillator. The prefactors haven't been checked against measurements, and an error of 0.1 eV in a barrier changes a rate 49-fold at 25 °C and 5.6-fold at 400 °C.", "hopping, in the easiest direction": {"prefactor": "9.1e12, 9.1e12, 9.1e12, 9.1e12 (from vibrations of 11.6, 14.0 and 14.0 THz at the site, and 12.8 and 19.4 THz across the saddle)", "r²SCAN+rVV10": "8.2e-3, 8.7e0, 2.4e4, 2.0e6", "PBEsol": "3.2e-1, 1.6e2, 2.0e5, 1.0e7", "RPBE": "4.7e0, 1.4e3, 9.0e5, 3.3e7", "fastest_over_slowest": "5.7e2, 1.6e2, 37, 17"}}, "routes_in_r²SCAN+rVV10": {"barrier for hopping, in the easiest direction": "Routes of this height span the whole plane. On the corrected potential one of them has 2 moves, of 1.6 and 1.6 Å, and advances by (2.8, 0.0) Å."}, "sites_and_saddles_in_r²SCAN+rVV10": {"lowest site": {"place": "an fcc hollow (above no atom of the second layer)", "nearest_neighbours_A": "3 Al at 1.84", "height_over_the_clean_slab's_outermost_atom_A": 0.76, "most_displaced_atom_of_the_slab": "Al, by 0.07 Å", "adatom's_Hirshfeld_moment_muB": 0.0, "change_in_the_work_function_eV": -0.04, "atoms_around_the_adatom_A": "O 0.00 0.00 0.00; Al 1.46 -0.84 -0.74; Al 0.00 1.68 -0.74; Al -1.46 -0.84 -0.74; Al 0.00 -3.30 -0.82; Al 2.86 1.65 -0.82; Al -2.86 1.65 -0.82; Al 0.00 -1.63 -3.08; Al 1.42 0.82 -3.08; Al -1.42 0.82 -3.08"}, "saddle of the hop": {"energy_over_the_lowest_site_eV": 0.89, "place": "a bridge", "nearest_neighbours_A": "2 Al at 1.76", "height_over_the_clean_slab's_outermost_atom_A": 0.92, "most_displaced_atom_of_the_slab": "Al, by 0.20 Å", "adatom's_Hirshfeld_moment_muB": 0.0, "change_in_the_work_function_eV": 0.05, "adatom's_rough_share_of_the_motion_along_the_path": 0.87, "atoms_around_the_adatom_A": "O 0.00 0.00 0.00; Al -0.67 -1.36 -0.88; Al 0.84 1.26 -0.88; Al -2.07 1.19 -0.95; Al 2.34 -1.35 -0.98; Al -0.65 0.38 -3.26; Al -0.63 3.61 -0.94; Al -3.44 -1.26 -0.94; Al 0.79 -3.70 -0.92; Al 0.77 -2.06 -3.22; Al 3.61 1.16 -0.92; Al 2.17 0.36 -3.22"}, "other site 1": {"energy_over_the_lowest_site_eV": 0.423, "place": "an hcp hollow (above an atom of the second layer)", "nearest_neighbours_A": "3 Al at 1.84", "height_over_the_clean_slab's_outermost_atom_A": 0.72, "most_displaced_atom_of_the_slab": "Al, by 0.09 Å", "adatom's_Hirshfeld_moment_muB": 0.0, "change_in_the_work_function_eV": -0.04, "atoms_around_the_adatom_A": "O 0.00 0.00 0.00; Al 0.00 -1.70 -0.71; Al -1.47 0.85 -0.71; Al 1.47 0.85 -0.71; Al 0.00 0.00 -3.13; Al -2.88 -1.66 -0.76; Al 2.88 -1.66 -0.76; Al 0.00 3.33 -0.76; Al 1.41 -2.44 -3.03; Al -1.41 -2.44 -3.03; Al -2.82 0.00 -3.03; Al 1.41 2.44 -3.03; Al -1.41 2.44 -3.03; Al 2.82 0.00 -3.03"}}, "clean_surface": {"work_function_eV": {"r²SCAN+rVV10": 4.14, "PBEsol": 4.09, "RPBE": 3.94}}, "free_atom": {"moment_muB": {"r²SCAN+rVV10": 2.0, "PBEsol": 2.0, "RPBE": 2.0}}, "run_times": ["r²SCAN+rVV10 relaxation of a bulk metal in our DFT code (1 atoms): 7 s on 8 vCPUs (AMD EPYC).", "r²SCAN+rVV10 relaxation of a clean slab in our DFT code (64 atoms): 74 s on 16 vCPUs (AMD EPYC).", "search for sites and paths on the learned potential PET-MAD-S v1.6.0 (65 atoms): 101 s on 8 vCPUs (AMD EPYC).", "r²SCAN+rVV10 single points that steer the search in our DFT code, 3 runs (65 atoms): 15 to 51 s each on 16 vCPUs (AMD EPYC).", "search for sites and paths on the learned potential PET-MAD-S v1.6.0, corrected to the DFT points so far, 6 runs (65 atoms): 50 to 181 s each on 8 vCPUs (AMD EPYC, Intel Xeon).", "r²SCAN+rVV10 points that settle a minimum, and its search for lower states, in our DFT code, 2 runs (65 atoms): 112 to 121 s each on 16 vCPUs (AMD EPYC).", "r²SCAN+rVV10 points that settle a saddle, and its search for lower states, in our DFT code (65 atoms): 140 s on 16 vCPUs (AMD EPYC).", "r²SCAN+rVV10 single point of a clean slab, with the search for lower states, in our DFT code (64 atoms): 110 s on 16 vCPUs (AMD EPYC).", "r²SCAN+rVV10 states of a free atom in our DFT code (1 atoms): 51 s on 8 vCPUs (AMD EPYC).", "r²SCAN+rVV10 single points for the adatom's vibrations in our DFT code, 2 runs (65 atoms): 75 to 80 s each on 16 vCPUs (AMD EPYC).", "PBEsol relaxation of a bulk metal in our DFT code (1 atoms): 5 s on 8 vCPUs (AMD EPYC).", "PBEsol relaxation of a clean slab in our DFT code, 2 runs (64 atoms): 7 to 40 s each on 16 vCPUs (AMD EPYC).", "PBEsol single point of a clean slab, with the search for lower states, in our DFT code (64 atoms): 74 s on 16 vCPUs (AMD EPYC).", "PBEsol states of a free atom in our DFT code (1 atoms): 16 s on 8 vCPUs (AMD EPYC).", "PBEsol points that settle a minimum, and its search for lower states, in our DFT code (65 atoms): 73 s on 16 vCPUs (AMD EPYC).", "PBEsol points that settle a saddle, and its search for lower states, in our DFT code (65 atoms): 81 s on 16 vCPUs (AMD EPYC).", "RPBE relaxation of a bulk metal in our DFT code (1 atoms): 6 s on 8 vCPUs (AMD EPYC).", "RPBE relaxation of a clean slab in our DFT code, 2 runs (64 atoms): 7 to 44 s each on 16 vCPUs (AMD EPYC).", "RPBE single point of a clean slab, with the search for lower states, in our DFT code (64 atoms): 72 s on 16 vCPUs (AMD EPYC).", "RPBE states of a free atom in our DFT code (1 atoms): 16 s on 8 vCPUs (AMD EPYC).", "RPBE points that settle a minimum, and its search for lower states, in our DFT code (65 atoms): 69 s on 16 vCPUs (AMD EPYC).", "RPBE points that settle a saddle, and its search for lower states, in our DFT code (65 atoms): 76 s on 16 vCPUs (AMD EPYC)."]}